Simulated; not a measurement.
{"formula": "K4Pu3ZrO12", "space_group": "Im-3m", "property": "relaxed structure and formation energy", "method": {"name": "r²SCAN", "program": "dft", "known_error": "On compounds of Pa to Cm in our tests, with or without rVV10, it missed over 50 measured formation enthalpies by 0.07 to 0.08 eV per atom and 147 volumes by 2.2% on average."}, "notes": ["A learned potential took the relaxation's first steps, and DFT finished it. No distortion of lower symmetry was looked for, except any that an order of spins or orbitals brings, so the crystal may be unstable against one.", "The values with spin–orbit coupling rest on a further run, with no atom moved and the spins started along c. All the others leave it out. With Pa to Cm we haven't tested the coupling's effect on the formation energy against measurement, and it can differ much between functionals and between programs.", "The hull is built from a list of measured and predicted phases of these elements, in the same method. Most of those were relaxed by a learned potential and then loosely by DFT, which in a few left the potential's cell as it was.", "In our tests the cohesive energies of 22 transition metals missed by 0.4 eV per atom on average, and a compound carries its elements' errors in proportion.", "In our tests the cohesive energies of Th to Cm missed by up to 1 eV per atom.", "The density takes Pu's mass number as 244.", "A label such as O1 counts that element's sites, in the structure's order.", "Our list of phases has no other structure of this formula, so none was compared.", "A partly filled 5f shell has several states in r²SCAN, and a calculation can end in one that is up to 0.1 eV per atom above the lowest, with another gap and another ranking of the magnetic orders.", "The moments on plutonium are the spins alone, without the orbital moment, which opposes the spin and is usually as large or larger. The real moments on plutonium, and their order, may be quite different, or they may vanish.", "Plutonium has no stable isotope, so this crystal is radioactive.", "Whether the band gap is direct is left open, since the calculated cell, of 40 atoms, is nearly 8 copies of a smaller one, whose bands it folds together. r²SCAN puts the filled 5f levels of plutonium too high and the empty ones too low, so the real gap may be much wider than r²SCAN's, as it was by 1.5 to 2 eV in our tests of three dioxides.", "r²SCAN can choose the wrong magnetic order, or give one to a crystal that really has none."], "caution": "Some of these results are doubtful; see the notes after them.", "values": {"formation_energy_eV_per_atom": -2.799, "energy_above_hull_meV_per_atom": 32, "cohesive_energy_eV_per_atom": 5.44, "band_gap_eV": 0.78, "density_g_per_cm3": 6.5, "volume_Å3_per_atom": 14.98, "magnetic_order": "antiferromagnetic", "kind_of_order_is_decided_in_this_method": true, "net_moment_μB_per_formula_unit": 0.0, "formation_energy_with_spin_orbit_eV_per_atom": -2.862, "band_gap_with_spin_orbit_eV": 0.7, "dimensions_of_bonding": 3, "is_polar": false, "nearest_neighbours_Å": {"Pu–O": 2.09, "Zr–O": 2.12, "K–O": 2.98}, "neighbours": {"K": "12 O at 2.98 Å [KO₁₂ cuboctahedron]", "Pu": "6 O (2 at 2.09 and 4 at 2.11 Å) [PuO₆ octahedron]", "Zr": "6 O at 2.12 Å [ZrO₆ octahedron]", "O1": "2 Pu at 2.11 Å (180° apart) and 4 K at 2.98 Å", "O2": "1 Pu at 2.09 Å, 1 Zr at 2.12 Å and 4 K at 2.98 Å"}, "shortest_distances_of_other_pairs_Å": {"K–Pu": 3.65, "K–Zr": 3.65}, "lowest_mixture_of_other_formulas": [{"formula": "K2PuO4", "space_group": "I4/mmm", "share_of_atoms": 0.7, "formation_energy_eV_per_atom": -2.475, "structure_is_from": "the Materials Project"}, {"formula": "PuO2", "space_group": "Fm-3m", "share_of_atoms": 0.15, "formation_energy_eV_per_atom": -3.581, "structure_is_from": "the Materials Project"}, {"formula": "ZrO2", "space_group": "P2_1/c", "share_of_atoms": 0.15, "formation_energy_eV_per_atom": -3.742, "structure_is_from": "the Materials Project"}], "energy_above_that_mixture_meV_per_atom": 32}, "structure": {"cell": {"a": 8.43}, "sites": [["K", "8c", 0.25, 0.25, 0.25], ["Pu", "6b", 0, 0.5, 0.5], ["Zr", "2a", 0, 0, 0], ["O", "12d", 0.25, 0, 0.5], ["O", "12e", 0.2516, 0, 0]], "relaxed_in": "r²SCAN", "before_relaxation": {"source": "a calculated one from the Alexandria database", "space_group": "Im-3m", "cell": {"a": 8.487}, "sites": [["K", "8c", 0.25, 0.25, 0.25], ["Pu", "6b", 0, 0.5, 0.5], ["Zr", "2a", 0, 0, 0], ["O", "12d", 0.25, 0, 0.5], ["O", "12e", 0.2525, 0, 0]]}}, "notes_on_the_results": {"notes": ["Through its 6 O, Pu shares corners with 4 Pu (Pu–O–Pu 180°) and 2 Zr. Through its 6 O, Zr shares corners with 6 Pu. That count leaves out K.", "The formation energy is relative to bcc K, distorted δ-Pu (not its usual form, antiferromagnetic in r²SCAN, unlike the real metal), ω-Zr (lower in r²SCAN than its usual form) and O₂ molecules.", "A distortion to a lower symmetry strains the crystal by up to 0.2% and shifts atoms by up to 0.08 Å, which is averaged out in the structure that is given. Before that averaging, 2/3 of Pu has 6 O (2 at 2.08, 2 at 2.11 and 2 at 2.19 Å) and 1/3 has 6 O (4 at 2.02 and 2 at 2.13 Å)."]}, "run_times": {"relaxation_and_ground_state": ["The learned potential PET-OMat, first guess at the structure, which DFT may not use (20 atoms): 8 s on 4 vCPUs (Intel Xeon).", "r²SCAN single point, 11 runs (20 atoms): from 18 s (5×5×5 k-mesh, light settings) to 3.5 min (4×4×4 k-mesh, spin-polarised, light settings) on 4 vCPUs (Intel Xeon), summing to 15 min.", "r²SCAN single point, 31 runs (spin-polarised): from 9 s (40 atoms, 54 k-points, light settings) to 9.6 min (20 atoms, 6×6×6 k-mesh) on 16 vCPUs, summing to 73 min.", "r²SCAN single point (40 atoms, 108 k-points, spin-polarised): 9.3 min on 32 vCPUs (Intel Xeon).", "r²SCAN relaxation, 7 runs (spin-polarised): from 33 s (20 atoms, 5×5×5 k-mesh, 4 steps) to 12 min (40 atoms, 5×5×5 k-mesh, 8 steps) on 16 vCPUs (Intel Xeon), summing to 33 min.", "r²SCAN relaxation (20 atoms, 175 k-points, spin-polarised, 17 steps): 11 min on 32 vCPUs (AMD EPYC).", "r²SCAN relaxation, with its SCF unconverged (20 atoms, 175 k-points, spin-polarised): 3.6 min on 16 vCPUs (Intel Xeon).", "r²SCAN single point with band energies, 2 runs (40 atoms, 108 k-points, spin-polarised): 7.1 min (bands at 22 k-points) and 13 min (bands at 90 k-points) on 32 vCPUs (Intel Xeon).", "r²SCAN single point with band energies (40 atoms, 24 k-points, bands at 11 k-points, spin-polarised): 4.4 min on 16 vCPUs (Intel Xeon).", "r²SCAN+SOC single point with band energies (40 atoms, 24 k-points, bands at 11 k-points): 82 min on 16 vCPUs (Intel Xeon).", "Together these used 75 vCPU-hours."]}}